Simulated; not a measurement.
{"formula": "KMoO2F3", "space_group": "Imma", "property": "Bader charges", "method": {"name": "r²SCAN, with Bader's analysis of the density", "program": "our DFT code", "known_error": "In our tests on over 100 crystals, our DFT code's and VASP's mean charges of an element differed by 0.01 e in the median, and by about 0.3 e at most, in perchlorates, where our DFT code's match a calculation with all the electrons."}, "notes": ["Sites are numbered by element in the order of the structure's list, and are given only where an element's atoms differ by 0.05 e or more.", "A Bader charge is not an oxidation state: in a salt it's usually smaller, and in an alloy it also counts how the atoms share the space.", "Our own script averages the atoms' charges, and gives any maximum of the density on a bond between two like atoms of a non-metal or metalloid to those atoms.", "The remaining notes are on the crystal's structure and ground state.", "In a wide-gap oxide of Ti, V, Nb, Ta, Mo or W, the gap in r²SCAN is typically 0 to 15% below the measured edge of absorption, by our tests."], "values": {"mean_charges_e": {"K": 0.93, "Mo": 2.91, "O": -0.85, "F": -0.71}, "charges_of_unlike_sites_e": {"F1": -0.77, "F2": -0.68}, "mean_basin_volumes_Å3": {"K": 21.9, "Mo": 8.9, "O": 17.9, "F": 15.0}}, "structure": {"cell": {"a": 5.471, "b": 6.308, "c": 12.942}, "sites": [["K", "4e", 0, 0.25, 0.6389], ["Mo", "4e", 0, 0.25, 0.1231], ["O", "8i", 0.2587, 0.25, 0.459], ["F", "4c", 0.25, 0.25, 0.25], ["F", "8h", 0, 0.0438, 0.8396]], "relaxed_in": "r²SCAN", "starting_structure": "a calculated one from the Open Quantum Materials Database"}, "ground_state": {"method": "r²SCAN", "program": "our DFT code", "energy_above_hull_meV_per_atom": 0, "magnetic_order": "none"}, "run_times": {"this_property": ["Our DFT code, r²SCAN single point with Bader charges (14 atoms, 160 k-points): 14 s on 4 vCPUs (AMD EPYC)."]}}